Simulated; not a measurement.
{"material": "HfO2 with Ga on 9.38% of the cation sites and V on 9.38% of the cation sites, stress-free", "series": ["Fluorite oxides with 3 Ga on cation sites and 3 V on cation sites, in a cell of 32 formula units, stress-free: the host changes", "HfO2 with 3 X on cation sites and 3 V on cation sites, in a cell of 32 formula units, stress-free: the element X changes", "HfO2 with n Ga on cation sites and n V on cation sites, in a cell of 32 formula units, stress-free: the number n changes"], "method": "Plane-wave PAW DFT in our DFT code, with static nuclei, in a neutral periodic cell of 32 formula units, Hf26Ga3V3O64. Structures were searched with the learned potential PET-MAD, which also proposed the steps, and relaxed on r²SCAN+rVV10's forces at the k-point (¼, ¼, ¼). Values in r²SCAN, PBEsol and LDA are each relaxed again in that functional, on its own lattice, and HSE06's are single points on the r²SCAN+rVV10 structures. Energies, gaps and charges are taken on four k-points that include Γ, after a search for lower electronic states, which also tries spin in the main method, and in the others if the gap is narrow. A gap is between the last filled and the first empty level there, a defect's included. The smooth cutoff is centred at 570 eV, or 510 eV in HSE06. The cell's edges are free and its angles held, but for the monoclinic phase's own. The polar phase's long axis is a, its polar and spacer layers alternate along b, and its polar axis is c. Space groups are those of the pure oxides. Each phase was tested for a plateau by relaxing its atoms further, towards 0.001 eV/Å, and then its cell if they moved, and any fall of over 0.5 meV per formula unit was kept. The cations are in one fixed quasi-random arrangement. Coordinations are Hoppe's effective ones, with their weighted bond lengths. The search for the tetragonal phase leans against forms in which Hf and Zr lose their eighth bond, and of two searches for a sevenfold phase, one that keeps it whole is preferred to one that half collapses. Two cells' levels are lined up by the mean electrostatic potential at their O atoms. There is no vibrational, surface or interface energy.", "known_errors": ["The checks against measurements give mean differences, for r²SCAN+rVV10 unless another method is named. Our marks were set beforehand. A value's is in brackets, and changes between compositions or stresses have to be within 50% of their size, with 80% going the right way.", "The polar phase's lattice constants, against measured ones of HfO2 with Ce, Y or Zr and of ZrO2: 0.6% off on 16 values (mark 1%). This met our marks.", "The HSE06 gap, against a film of Hf0.5Zr0.5O2: 6% too high on 1 value (mark 10%). This met our marks.", "The tetragonal phase's energy over the monoclinic's at 0 K, against the heats of that change in hot HfO2 and ZrO2: 28% too high on 2 values (mark 30%); the change is 98% off. This missed our marks.", "Whether the dopants with which one lab found a high remanent polarisation (Y, La, Sr, Ba, Nd, Sm and Er) favour polar over monoclinic HfO2, at 6.25%, more than those with a low one (Al, Ga, In, Mg, Co and Ni): 42 of 42 pairs go the right way. This met our marks. The order within either group wasn't tested.", "Which way HfO2's phases move with more Y, Sr, Ba, Mg or Ce, against experiment: 5 of 6 go the right way. This met our marks. The wrong one is Mg's.", "Other dopants weren't checked, nor the effects of vacancies or strain.", "VASP's r²SCAN+rVV10 differs by 6% on 23 energies (of 36 meV per formula unit on average).", "In undoped crystals, on 33 energies (of 47 meV per formula unit on average), the differences from the RPA are 6% for r²SCAN+rVV10, 33% for r²SCAN, 13% for PBEsol, 35% for LDA and 50% for HSE06.", "A doped cell's stress-free phases are searched twice, the second time harder. So a lower form may remain.", "Another quasi-random arrangement of the dopants changed 84 energies between phases by 24% on average, and 28 meV per formula unit at most."], "doubts": ["Some of these results are doubtful; see the notes after them."], "energy_over_the_polar_phase_meV_per_formula_unit": {"monoclinic (P2₁/c)": {"r²SCAN+rVV10": -39.6, "r²SCAN": -52.2, "PBEsol": -50.0, "LDA": -39.1, "HSE06": -61.5, "methods_agree_on_the_sign": "yes"}, "antipolar orthorhombic (Pbca)": {"r²SCAN+rVV10": 29.3, "r²SCAN": 42.1, "PBEsol": 27.7, "LDA": 19.0, "HSE06": 54.1, "methods_agree_on_the_sign": "yes"}, "tetragonal (P4₂/nmc)": {"r²SCAN+rVV10": -29.1, "r²SCAN": -32.3, "PBEsol": -27.9, "LDA": -24.3, "HSE06": -40.6, "methods_agree_on_the_sign": "yes"}, "non-polar orthorhombic (Pbcn)": {"r²SCAN+rVV10": 2.1, "r²SCAN": -27.0, "PBEsol": 4.9, "HSE06": -42.6, "methods_agree_on_the_sign": "no among these, but there is no value in LDA"}}, "lowest_of_these": {"r²SCAN+rVV10": "monoclinic", "r²SCAN": "monoclinic", "PBEsol": "monoclinic", "LDA": "monoclinic", "HSE06": "monoclinic"}, "r²SCAN+rVV10_over_the_polar_phase_in_two_other_quasi_random_arrangements_searched_once_meV_per_formula_unit": ["no polar phase was found", "no polar phase was found"], "changes": {"from": "HfO2, stress-free", "the monoclinic (P2₁/c) phase's energy over the polar phase's, in meV per formula unit": {"r²SCAN+rVV10": 4.6, "r²SCAN": 9.5, "PBEsol": 10.8, "LDA": 10.5, "HSE06": 7.8, "methods_agree_on_the_sign": "yes"}, "the antipolar orthorhombic (Pbca) phase's energy over the polar phase's, in meV per formula unit": {"r²SCAN+rVV10": 49.1, "r²SCAN": 58.1, "PBEsol": 44.4, "LDA": 37.6, "HSE06": 67.5, "methods_agree_on_the_sign": "yes"}, "the tetragonal (P4₂/nmc) phase's energy over the polar phase's, in meV per formula unit": {"r²SCAN+rVV10": -110.4, "r²SCAN": -115.0, "PBEsol": -103.2, "LDA": -92.6, "HSE06": -117.8, "methods_agree_on_the_sign": "yes"}, "the non-polar orthorhombic (Pbcn) phase's energy over the polar phase's, in meV per formula unit": {"r²SCAN+rVV10": -63.8, "r²SCAN": -47.4, "PBEsol": -57.7, "HSE06": -38.5, "methods_agree_on_the_sign": "yes among these, but there is no value in LDA"}, "the polar phase's gap, in eV": {"r²SCAN+rVV10": -2.95, "r²SCAN": -2.8, "PBEsol": -2.55, "LDA": -2.69, "HSE06": -2.97, "methods_agree_on_the_sign": "yes"}, "the polar phase's last filled and first empty levels, in eV": {"HSE06": [0.12, -2.85]}}, "phases": {"polar orthorhombic (Pca2₁)": {"search": "PET-MAD relaxed 51 starts, of which 48 kept this phase, and r²SCAN+rVV10 refined 7.", "r²SCAN+rVV10": {"a_b_c_A": [5.269, 4.968, 5.019], "volume_per_cation_site_A3": 32.85, "by_element": {"Ga": {"coordination": 4.8, "bond_A": 1.964, "bader_charge_e": 2.01}, "Hf": {"coordination": 6.4, "bond_A": 2.113, "bader_charge_e": 2.73}, "V": {"coordination": 4.5, "bond_A": 1.81, "bader_charge_e": 2.36}, "O": {"coordination": 3.0, "bond_A": 2.053, "bader_charge_e": -1.31}}, "mean_anion_shifts_from_fluorite_A": {"tetragonal_along_a": 0.405, "polar_along_c": 0.195, "antipolar_along_c": 0.268}, "rms_shift_from_the_pure_phase_A": 0.23}, "r²SCAN": {"a_b_c_A": [5.319, 4.978, 5.035]}, "PBEsol": {"a_b_c_A": [5.264, 4.97, 5.019]}, "LDA": {"a_b_c_A": [5.19, 4.929, 4.965]}, "gap_eV": {"r²SCAN+rVV10": 2.03, "r²SCAN": 2.18, "PBEsol": 1.83, "LDA": 1.68, "HSE06": 3.17}}, "monoclinic (P2₁/c)": {"search": "PET-MAD relaxed 51 starts, of which 51 kept this phase, and r²SCAN+rVV10 refined 2.", "r²SCAN+rVV10": {"a_b_c_A": [5.323, 5.065, 5.063], "angles_deg": [90.0, 90.0, 98.0], "volume_per_cation_site_A3": 33.79, "by_element": {"Ga": {"coordination": 4.9, "bond_A": 1.95, "bader_charge_e": 2.01}, "Hf": {"coordination": 6.4, "bond_A": 2.11, "bader_charge_e": 2.72}, "V": {"coordination": 4.4, "bond_A": 1.807, "bader_charge_e": 2.36}, "O": {"coordination": 3.0, "bond_A": 2.049, "bader_charge_e": -1.31}}}, "r²SCAN": {"a_b_c_A": [5.342, 5.08, 5.075], "angles_deg": [90.0, 90.0, 98.1]}, "PBEsol": {"a_b_c_A": [5.312, 5.065, 5.08], "angles_deg": [90.0, 90.0, 98.4]}, "LDA": {"a_b_c_A": [5.251, 5.016, 5.044], "angles_deg": [90.0, 90.0, 98.5]}, "gap_eV": {"r²SCAN+rVV10": 2.23, "r²SCAN": 2.25, "PBEsol": 1.92, "LDA": 1.87, "HSE06": 3.39}, "last_filled_and_first_empty_levels'_shifts_from_the_polar_phase_eV": {"HSE06": [0.12, 0.35]}}, "antipolar orthorhombic (Pbca)": {"search": "PET-MAD relaxed 51 starts, of which 49 kept this phase, and r²SCAN+rVV10 refined 3.", "r²SCAN+rVV10": {"a_b_c_A": [5.174, 4.941, 5.011], "volume_per_cation_site_A3": 32.03, "by_element": {"Ga": {"coordination": 5.2, "bond_A": 2.001, "bader_charge_e": 2.02}, "Hf": {"coordination": 6.8, "bond_A": 2.126, "bader_charge_e": 2.73}, "V": {"coordination": 4.6, "bond_A": 1.855, "bader_charge_e": 2.33}, "O": {"coordination": 3.2, "bond_A": 2.078, "bader_charge_e": -1.31}}}, "r²SCAN": {"a_b_c_A": [5.192, 4.958, 5.031]}, "PBEsol": {"a_b_c_A": [5.173, 4.943, 5.009]}, "LDA": {"a_b_c_A": [5.127, 4.9, 4.961]}, "gap_eV": {"r²SCAN+rVV10": 2.0, "r²SCAN": 1.92, "PBEsol": 1.78, "LDA": 1.8, "HSE06": 3.14}, "last_filled_and_first_empty_levels'_shifts_from_the_polar_phase_eV": {"HSE06": [0.02, 0.0]}}, "tetragonal (P4₂/nmc)": {"search": "PET-MAD relaxed 51 starts, of which 51 kept this phase, and r²SCAN+rVV10 refined 2.", "r²SCAN+rVV10": {"a_b_c_A": [5.252, 5.004, 5.031], "volume_per_cation_site_A3": 33.05, "by_element": {"Ga": {"coordination": 4.0, "bond_A": 1.874, "bader_charge_e": 2.0}, "Hf": {"coordination": 6.3, "bond_A": 2.113, "bader_charge_e": 2.73}, "V": {"coordination": 4.6, "bond_A": 1.798, "bader_charge_e": 2.36}, "O": {"coordination": 2.8, "bond_A": 2.039, "bader_charge_e": -1.31}}, "rms_shift_from_the_pure_phase_A": 0.37, "share_of_Hf_and_Zr_with_eight_bonds_of_those_that_vacancies_allow": 0.35}, "r²SCAN": {"a_b_c_A": [5.287, 5.014, 5.05]}, "PBEsol": {"a_b_c_A": [5.252, 5.007, 5.035]}, "LDA": {"a_b_c_A": [5.176, 4.968, 4.984]}, "gap_eV": {"r²SCAN+rVV10": 2.45, "r²SCAN": 2.41, "PBEsol": 2.11, "LDA": 2.16, "HSE06": 3.66}, "last_filled_and_first_empty_levels'_shifts_from_the_polar_phase_eV": {"HSE06": [-0.06, 0.43]}}, "non-polar orthorhombic (Pbcn)": {"search": "PET-MAD relaxed 51 starts, of which 51 kept this phase, and r²SCAN+rVV10 refined 2.", "r²SCAN+rVV10": {"a_b_c_A": [5.658, 4.841, 5.117], "volume_per_cation_site_A3": 35.04, "by_element": {"Ga": {"coordination": 5.4, "bond_A": 1.984, "bader_charge_e": 2.04}, "Hf": {"coordination": 5.7, "bond_A": 2.071, "bader_charge_e": 2.73}, "V": {"coordination": 4.7, "bond_A": 1.832, "bader_charge_e": 2.38}, "O": {"coordination": 2.7, "bond_A": 2.024, "bader_charge_e": -1.32}}}, "r²SCAN": {"a_b_c_A": [5.695, 4.842, 5.137]}, "PBEsol": {"a_b_c_A": [5.667, 4.844, 5.116]}, "gap_eV": {"r²SCAN+rVV10": 2.37, "r²SCAN": 2.35, "PBEsol": 2.12, "HSE06": 3.56}, "last_filled_and_first_empty_levels'_shifts_from_the_polar_phase_eV": {"HSE06": [-0.16, 0.23]}}}, "r²SCAN+rVV10_structure_of_the_polar_phase": {"cell_A": [[10.537, 0.0, 0.0], [0.0, 9.937, 0.0], [0.0, 0.0, 10.038]], "fractional_positions": {"Ga": "0.0225 0.9989 0.0004; 0.4944 0.2589 0.2729; 0.5159 0.4998 0.5114", "Hf": "0.0154 0.0022 0.4966; 0.9925 0.2398 0.2473; 0.9872 0.2383 0.7495; 0.0231 0.5117 0.9943; 0.0072 0.5007 0.4985; 0.9876 0.7521 0.2461; 0.9808 0.7436 0.7431; 0.2378 0.0137 0.2499; 0.2310 0.0064 0.7563; 0.2701 0.2501 0.0003; 0.2690 0.2417 0.5019; 0.2381 0.5119 0.7380; 0.2690 0.7379 0.9980; 0.2600 0.7285 0.4891; 0.5193 0.0289 0.0151; 0.5109 0.0067 0.4927; 0.4844 0.2404 0.7492; 0.5260 0.5113 0.9936; 0.4865 0.7444 0.2509; 0.7369 0.0089 0.2462; 0.7390 0.9997 0.7576; 0.7703 0.2463 0.9908; 0.7661 0.2336 0.5016; 0.7317 0.5121 0.7391; 0.7732 0.7447 0.9978; 0.7528 0.7301 0.4865", "V": "0.2150 0.5016 0.2575; 0.4715 0.7686 0.7695; 0.7146 0.4865 0.2584", "O": "0.1550 0.1646 0.1389; 0.1127 0.1428 0.3798; 0.1376 0.1424 0.6286; 0.1091 0.1347 0.8833; 0.0594 0.4183 0.1806; 0.1808 0.4055 0.4108; 0.0720 0.4058 0.6676; 0.1865 0.4098 0.9178; 0.1601 0.6339 0.1296; 0.0948 0.6347 0.3738; 0.1291 0.6451 0.6207; 0.1168 0.6479 0.8709; 0.0721 0.9160 0.1667; 0.1742 0.8978 0.4128; 0.0751 0.9049 0.6694; 0.1859 0.9031 0.9240; 0.4059 0.1522 0.1408; 0.3611 0.0998 0.3861; 0.3870 0.0939 0.6332; 0.3632 0.1055 0.8873; 0.3034 0.3982 0.1666; 0.4316 0.3459 0.4282; 0.3167 0.3331 0.6802; 0.4346 0.3486 0.9226; 0.4207 0.6431 0.0947; 0.3267 0.6180 0.3266; 0.3698 0.5823 0.5877; 0.3697 0.6155 0.8545; 0.3288 0.8661 0.1567; 0.4225 0.8362 0.4270; 0.3247 0.8232 0.6858; 0.4402 0.8535 0.9113; 0.6567 0.1408 0.1181; 0.6100 0.1453 0.3697; 0.6372 0.1221 0.6229; 0.6121 0.1488 0.8750; 0.5651 0.4050 0.1790; 0.6844 0.3997 0.4088; 0.5733 0.3945 0.6645; 0.6859 0.4136 0.9171; 0.6660 0.6213 0.1281; 0.5891 0.6205 0.3707; 0.6330 0.6304 0.6110; 0.6096 0.6572 0.8650; 0.5708 0.9091 0.1753; 0.6701 0.9005 0.4190; 0.5613 0.8828 0.6826; 0.6796 0.9148 0.9336; 0.9038 0.1186 0.1095; 0.8642 0.1046 0.3683; 0.8893 0.1042 0.6187; 0.8538 0.1231 0.8590; 0.8115 0.3700 0.1785; 0.9299 0.3355 0.4239; 0.8217 0.3440 0.6683; 0.9362 0.3478 0.9241; 0.9185 0.6403 0.0990; 0.8364 0.6000 0.3440; 0.8806 0.6063 0.6089; 0.8643 0.6117 0.8621; 0.8207 0.8482 0.1727; 0.9229 0.8380 0.4240; 0.8123 0.8377 0.6669; 0.9276 0.8635 0.9096"}}, "notes_on_the_results": {"doubts": ["The cell that is listed as tetragonal is so only on average. It has distorted with the cell's own period, and only 35% of the Hf and Zr that could have eight bonds keep them. An undistorted tetragonal phase would lie higher.", "In LDA, the Pbcn phase relaxed to a structure nearer to the tetragonal phase. It ended 0.37 Å rms from the pure tetragonal phase, with 4 atoms over 0.7 Å from its sites, and 47% of the way to the polar phase."]}, "run_times": ["one phase's search with PET-MAD, and its r²SCAN+rVV10 relaxations in our DFT code, 20 runs (96 atoms): 146 to 1,179 s each on 8 vCPUs (AMD EPYC, AMD EPYC 9755, Intel Xeon).", "tighter r²SCAN+rVV10 relaxations of the phases in our DFT code, 13 runs (96 atoms): 68 to 113 s each on 8 vCPUs (AMD EPYC 9755).", "r²SCAN+rVV10 single points in our DFT code, with a search for lower electronic states and Bader charges (96 atoms): 1,714 s on 8 vCPUs (AMD EPYC 9755).", "the phases, bands and saddle relaxed again in r²SCAN, in our DFT code, with steps from PET-MAD (96 atoms): 460 s on 8 vCPUs (AMD EPYC 9755).", "tighter r²SCAN relaxations of the phases in our DFT code (96 atoms): 336 s on 8 vCPUs (AMD EPYC 9755).", "r²SCAN single points in our DFT code, with a search for lower electronic states (96 atoms): 542 s on 8 vCPUs (AMD EPYC 9755).", "the phases, bands and saddle relaxed again in PBEsol, in our DFT code, with steps from PET-MAD (96 atoms): 281 s on 8 vCPUs (AMD EPYC 9755).", "tighter PBEsol relaxations of the phases in our DFT code (96 atoms): 288 s on 8 vCPUs (AMD EPYC 9755).", "PBEsol single points in our DFT code, with a search for lower electronic states (96 atoms): 118 s on 8 vCPUs (AMD EPYC 9755).", "the phases, bands and saddle relaxed again in LDA, in our DFT code, with steps from PET-MAD (96 atoms): 449 s on 8 vCPUs (AMD EPYC 9755).", "tighter LDA relaxations of the phases in our DFT code (96 atoms): 183 s on 8 vCPUs (AMD EPYC 9755).", "LDA single points in our DFT code, with a search for lower electronic states (96 atoms): 135 s on 8 vCPUs (AMD EPYC 9755).", "HSE06 single points in our DFT code, with a search for lower electronic states (96 atoms): 47 s on one H100."]}